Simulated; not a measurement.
{"formula": "Ti6CuGa2", "space_group": "P-62m", "property": "a calculation that gave no result", "of": {"calculation": "magnetocrystalline anisotropy", "settings": {"functional": "r2SCAN", "self-consistent": false}}, "method": {"name": "magnetocrystalline anisotropy, for the crystal as relaxed in r²SCAN", "program": "dft"}, "notes": ["The remaining notes are on the crystal's structure and ground state.", "r²SCAN can give a metal moments that are too large, or that the real one lacks, and can choose the wrong order."], "structure": {"cell": {"a": 7.3, "c": 3.153}, "sites": [["Ti", "3f", 0.396, 0, 0], ["Ti", "3g", 0.7334, 0, 0.5], ["Cu", "1a", 0, 0, 0], ["Ga", "2d", "1/3", "2/3", 0.5]], "relaxed_in": "r²SCAN", "starting_structure": "a calculated one from the Alexandria database"}, "ground_state": {"method": "r²SCAN", "program": "dft", "energy_above_hull_meV_per_atom": 51, "magnetic_order": "antiferromagnetic"}, "notes_on_the_results": {"notes": ["The anisotropy is not settled, since the spins' response to spin–orbit coupling could not be solved."]}, "run_times": {"this_calculation": ["r²SCAN single point with force-theorem magnetic anisotropy, stopped by an error (18 atoms, 150 k-points, spin-polarised): 1.7 min on 16 vCPUs (AMD EPYC)."]}}